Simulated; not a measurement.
{"formula": "Ag3Mg2SnS6", "space_group": "C2/m", "property": "Mössbauer parameters", "of": {"nucleus": "119Sn"}, "method": {"name": "r²SCAN", "program": "dft", "known_error": "In our tests its isomer shifts missed 27 measured ones by 0.12 mm/s on average, and its splittings were typically a quarter off, and too large for tin(II)."}, "notes": ["The parameters are for atoms at rest. Velocities are for the γ ray of 23.87 keV. The splitting has the sign of eQVzz, for the excited level's tabulated quadrupole moment Q of −132 mb (Stone, IAEA, INDC(NDS)-0833, 2021).", "The isomer shift is against CaSnO₃ or SnO₂, from the density at the nucleus by a straight line that is fitted to the measured shifts of 27 sites. How well it ranks similar crystals hasn't been tested.", "Spin–orbit coupling is left out, which can move the gradients at and beside Sn. In our tests it moved some heavy elements' by next to nothing, and Bi's in Bi₂Se₃ by over half."], "values": {"sites": {"Sn": {"isomer_shift_mm_per_s": 1.34, "quadrupole_splitting_mm_per_s": 0.0, "Vzz_1e21_V_per_m2": 0.012, "asymmetry": 0.71, "Vzz_axis": "along b"}}}, "structure": {"cell": {"a": 6.495, "b": 11.256, "c": 6.515, "beta": 106.61}, "sites": [["Ag", "2a", 0, 0, 0], ["Ag", "4g", 0, 0.3362, 0], ["Mg", "4h", 0, 0.1672, 0.5], ["Sn", "2d", 0, 0.5, 0.5], ["S", "4i", 0.2339, 0, 0.7239], ["S", "8j", 0.227, 0.3357, 0.7344]], "relaxed_in": "r²SCAN", "starting_structure": "a calculated one from the Alexandria database"}, "ground_state": {"method": "r²SCAN", "program": "dft", "energy_above_hull_meV_per_atom": 69, "magnetic_order": "none"}, "notes_on_the_results": {"notes": ["By Löwdin's projections, Sn's valence shell holds 1.22 s and 2.01 p electrons, of which the p orbital along the axis of Vzz holds 0.67 electrons, and the two across it 0.67 each on average. These counts move charge from anions to cations, so they compare only between sites with like neighbours, and to about 0.03 electron. In our tests an imbalance of under 0.2 electron followed the gradient poorly. In a few test crystals an s electron was worth about +3.6 mm/s of shift, and a p electron −0.4.", "The remaining notes are on the crystal's structure and ground state.", "The ground state's Fermi level lies about 0.4 eV below a gap of about 0.9 eV, with 1 hole between them for every 12 atoms."]}, "run_times": {"this_property": ["r²SCAN single point with electric field gradients, 2 runs (12 atoms): 17 s (432 k-points) and 20 s (864 k-points) on 16 vCPUs (AMD EPYC).", "r²SCAN single point (12 atoms, 432 k-points): 17 s on 16 vCPUs (AMD EPYC).", "Together these used 14 vCPU-minutes."]}}